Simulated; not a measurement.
{"formula": "BeSe", "space_group": "F-43m", "property": "relaxed structure and ground state", "method": {"name": "PBE", "program": "VASP 6.6.1", "in_general": "The crystal is relaxed with density functional theory in VASP, a plane-wave PAW code, using PBE, a GGA functional, with spin. DFT starts from a learned potential's guess (PET-MAD or PET-OMat) where that lies near the starting structure, and from the starting structure too where the guess goes far. A few collinear magnetic orders are tried wherever a moment survives, and the relaxation keeps the starting symmetry unless such an order lowers it. All this is at 0 K, for perfectly ordered crystals, without zero-point energy, spin–orbit coupling, a Hubbard U or long-range dispersion forces. VASP gives the energies, forces and stresses, and our own optimiser moves the atoms and the cell, with the stress corrected for the finite cutoff."}, "values": {"volume_Å3_per_atom": 17.44, "density_g_per_cm3": 4.19, "formation_energy_eV_per_atom": -0.793, "band_gap_eV": 2.67, "least_direct_gap_eV": 4.16, "magnetic_order": "none"}, "structure": {"cell": {"a": 5.186}, "sites": [["Be", "4a", 0, 0, 0], ["Se", "4c", 0.25, 0.25, 0.25]], "relaxed_in": "PBE", "starting_structure": "a calculated one from the Materials Project", "before_relaxation": {"space_group": "F-43m", "cell": {"a": 5.168}, "sites": [["Be", "4a", 0, 0, 0], ["Se", "4c", 0.25, 0.25, 0.25]]}}, "notes_on_the_results": {"notes": ["Relaxed BeSe: space group F-43m, 2 atoms in the primitive cell, 17.44 Å³ per atom, 4.19 g/cm³", "Neighbours: Be has 4 Se at 2.25 Å [BeSe₄ tetrahedron]. Se has 4 Be at 2.25 Å. The shortest Be–Be distance is 3.67 Å.", "Formation energy: −0.793 eV per atom, from hcp Be (space group P6_3/mmc) and trigonal Se (space group P3_121).", "Magnetism: no moments survive from a start with parallel spins.", "Band gap (PBE): 2.67 eV, indirect, from Γ to X. The least direct gap is 4.16 eV, at Γ."]}, "run_times": {"this_calculation": ["VASP, PBE single point, 2 runs (2 atoms): 6 s (5×5×5 k-mesh, spin-polarised, light settings) and 7 s (8×8×8 k-mesh) on 16 vCPUs.", "The learned potential PET-OMat, finite-difference Hessian to precondition DFT's relaxation (2 atoms): 9 s on 4 vCPUs (AMD EPYC).", "VASP, PBE relaxation (2 atoms, 5×5×5 k-mesh, 2 steps): 7 s on 16 vCPUs (AMD EPYC).", "VASP, PBE single point with band energies (2 atoms, 6×6×6 k-mesh, bands at 79 k-points): 8 s on 16 vCPUs (AMD EPYC).", "Together these used 8.1 vCPU-minutes."]}}